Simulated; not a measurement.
{"formula": "Ba2YCu4O8", "space_group": "Cmmm", "property": "altermagnetism and spin splitting", "method": {"name": "r²SCAN", "program": "dft", "known_error": "Its classing of a given order agreed with a second analysis for all 137 antiferromagnets in our tests, so it is as sure as the calculated order and structure."}, "notes": ["These values belong to the calculated collinear order, which may well not be the real one, and another order would have others.", "In the calculated order, spins are parallel out to 3.31 Å, and opposed in all of the Cu2–Cu2 pairs at 3.86 Å and in all at 5.08 Å. An element's sites are numbered as they come in the structure. The real crystal's pattern can be another.", "The remaining notes are on the crystal's structure and ground state.", "Without a U, r²SCAN can turn an insulating oxide or halide with moments into a metal.", "r²SCAN can give a metal moments that are too large, or that the real one lacks, and can choose the wrong order."], "caution": "The crystal's structure or ground state is in some doubt; see the notes after the results.", "values": {"is_altermagnet": false, "largest_spin_moment_within_a_sphere_μB": 0.48}, "structure": {"cell": {"a": 3.854, "b": 27.1, "c": 3.857}, "sites": [["Ba", "4i", 0, 0.1352, 0], ["Y", "2a", 0, 0, 0], ["Cu", "4j", 0, 0.2872, 0.5], ["Cu", "4j", 0, 0.4389, 0.5], ["O", "4i", 0, 0.4472, 0], ["O", "4j", 0, 0.0525, 0.5], ["O", "4j", 0, 0.2182, 0.5], ["O", "4j", 0, 0.3543, 0.5]], "relaxed_in": "r²SCAN", "starting_structure": "a measured one from the Crystallography Open Database"}, "ground_state": {"method": "r²SCAN", "program": "dft", "energy_above_hull_meV_per_atom": 0, "magnetic_order": "antiferromagnetic"}, "notes_on_the_results": {"notes": ["It isn't an altermagnet, since a translation takes one spin's atoms to the other's, which makes the two spins' bands the same at every k-point. None of the orders that were searched is one.", "The remaining notes are on the crystal's structure and ground state.", "Learned potentials relaxed some other structures of this formula and put them higher, and DFT didn't calculate them, so one may still be lower."]}}